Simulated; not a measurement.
{"material": "amorphous Hf₆₄Al₃₆ oxynitride with 48% N", "family": "amorphous high-κ oxides", "design": {"base": "Al", "second": "Hf", "second_percent": 64, "third": null, "third_percent": 0, "fourth": null, "fourth_percent": 0, "nitrogen": 48}, "nominal_atomic_percent": {"Al": 14.59, "Hf": 25.93, "N": 28.55, "O": 30.93}, "method": "One cell of this glass, which learned potentials quenched from the melt and DFT then relaxed. One cell's values scatter about the glass's. Springs kept the hot anions from pairing. So fast a quench leaves more disorder than a real glass has, and the composition may really crystallise or unmix. VASP then calculated the cells in r²SCAN+rVV10 at one k-point, without spin. A cell counts as relaxed if no force is over 0.15 eV/Å. A learned potential proposes how the ions follow a strain or a field, and directions in which it slides are pinned. That can leave one cell's modulus a fifth too high. The moduli are Voigt's averages, an upper bound. Neighbours are counted within 1.32 times the cation's usual distance to its three nearest anions, and their means are over the cations. The mean bond length averages each kind of bond's median. The formation energy is from the elements' crystals and molecules, whose runs had their own cutoff and k-meshes, with no correction. The electrons' responses are plain r²SCAN's. The spectrum is of independent electrons on a finer mesh, with the empty bands raised by HSE06's shift. Tauc's line is fitted where α is 30,000 to 200,000 per cm, and no gap is given where it ends well below the cells' lowest transitions. The index is at 633 nm, from ε∞ in a finite field, with that spectrum's dispersion.", "check_against_measurements": {"summary": "Against measurements on dense films and bulk glasses of oxides and oxynitrides, this method's mean error, and its root-mean-square error in a change, were: density 1% low and 5% (45 cases); Young's modulus 18% low and 21% (29 cases); index 1% high and 3% (34 cases); dielectric constant κ 3% low and 37% (76 cases); Tauc gap 13% low and 23% (31 cases, and 1 with no value). Over amorphous materials of all sorts, they were 1% high and 2% for 50 bond lengths, and 1% high and 13% for 53 coordination numbers. No formation energy or thermal conductivity was compared.", "properties": {"density": {"bar": "met", "least_change_taken_as_resolved": "12%"}, "Young's modulus": {"bar": "missed, with an error in a change of 21% (23% among films), against a bar of 11% and 64% for predicting no change", "least_change_taken_as_resolved": "26%"}, "refractive index": {"bar": "missed, with an error in a change of 4.1% among films, against a bar of 3.5% and 19% for predicting no change", "least_change_taken_as_resolved": "7%"}, "dielectric constant κ": {"bar": "missed, with an error in a change of 37% (45% among films), against a bar of 15% and 90% for predicting no change", "least_change_taken_as_resolved": "57%"}, "Tauc gap": {"bar": "missed, with an error in a change of 23%, against a bar of 9% and 39% for predicting no change", "least_change_taken_as_resolved": "26%"}, "mean bond length": {"bar": "missed, with an error in a change of 2.7% among films, against a bar of 2% and 22% for predicting no change", "least_change_taken_as_resolved": "4%"}, "mean coordination number": {"bar": "missed, with an error in a change of 13% (15% among films), against a bar of 10% and 69% for predicting no change", "least_change_taken_as_resolved": "17%"}}}, "atoms_in_the_cell": {"Al": 14, "Hf": 26, "N": 28, "O": 31}, "density_g_per_cm3": 8.328, "youngs_modulus_gpa": 161.38, "mean_coordination": 5.325, "mean_bond_length_angstrom": 2.052, "formation_energy_ev_per_atom": -2.558, "bulk_modulus_gpa": 149.595, "shear_modulus_gpa": 61.119, "failures": [], "structure_from_the_learned_potential": {"cubic_cell_side_angstrom": 10.564, "positions_angstrom": {"Al": [[8.155, 9.086, 5.316], [2.864, 0.204, 10.24], [9.113, 9.564, 0.478], [9.372, 10.229, 2.934], [2.993, 10.513, 5.45], [6.008, 5.601, 10.247], [8.965, 6.878, 2.926], [6.15, 6.763, 4.806], [5.481, 9.634, 4.312], [1.38, 9.071, 8.037], [1.194, 6.519, 2.839], [1.465, 0.274, 2.679], [6.846, 8.044, 1.487], [3.195, 4.713, 9.854]], "Hf": [[0.563, 8.774, 5.47], [10.37, 1.249, 5.959], [4.138, 7.577, 6.847], [8.053, 2.048, 0.662], [8.486, 3.1, 7.744], [6.33, 0.951, 7.035], [4.795, 0.493, 1.905], [5.772, 10.062, 9.682], [9.0, 10.164, 8.268], [5.229, 4.071, 2.384], [4.586, 2.289, 4.878], [9.396, 6.067, 5.753], [2.949, 2.025, 7.63], [7.492, 1.754, 4.311], [2.506, 4.795, 5.083], [0.794, 7.316, 0.084], [0.476, 2.597, 9.603], [8.863, 5.365, 0.27], [4.073, 7.318, 2.991], [5.563, 4.327, 7.138], [1.269, 5.599, 8.018], [5.244, 2.719, 9.909], [7.068, 7.516, 8.014], [3.754, 7.8, 10.346], [10.049, 3.56, 3.099], [2.315, 2.993, 2.047]], "N": [[7.527, 6.212, 9.495], [4.768, 8.124, 4.917], [4.352, 0.811, 6.387], [3.505, 3.558, 3.641], [2.027, 3.725, 8.807], [6.189, 1.18, 0.466], [6.408, 2.814, 5.709], [5.96, 6.341, 6.595], [5.885, 2.213, 3.067], [4.217, 1.108, 9.1], [4.855, 4.754, 9.061], [9.657, 10.073, 4.697], [4.269, 9.661, 0.46], [3.764, 3.803, 0.831], [9.101, 0.676, 10.108], [2.412, 6.381, 9.58], [3.774, 3.577, 6.387], [2.417, 7.396, 1.614], [6.898, 10.443, 5.01], [6.973, 9.77, 7.998], [6.546, 2.708, 8.342], [8.703, 7.96, 6.696], [0.183, 10.099, 7.155], [4.97, 8.112, 8.667], [5.353, 5.818, 3.447], [2.762, 0.979, 1.511], [10.287, 6.448, 1.589], [8.499, 1.169, 6.935]], "O": [[4.157, 0.244, 3.928], [2.605, 9.127, 6.61], [8.559, 1.188, 2.489], [9.986, 8.645, 9.815], [0.793, 7.513, 7.272], [9.313, 2.646, 4.739], [2.969, 6.011, 6.754], [2.106, 9.094, 9.643], [2.537, 6.608, 4.151], [8.52, 8.875, 2.158], [10.499, 2.651, 7.576], [7.289, 9.014, 0.063], [0.624, 5.047, 6.036], [8.997, 3.425, 9.734], [1.176, 4.678, 3.246], [5.305, 6.914, 0.834], [1.818, 9.836, 4.185], [5.674, 9.032, 2.595], [10.4, 5.794, 9.481], [9.054, 5.261, 3.943], [0.601, 3.216, 0.967], [7.703, 6.5, 1.707], [10.503, 7.333, 4.121], [6.46, 4.097, 0.625], [8.699, 3.764, 1.699], [1.63, 1.041, 9.202], [7.736, 7.524, 4.32], [1.888, 1.346, 5.986], [0.854, 1.863, 3.304], [0.14, 10.063, 1.794], [8.355, 4.843, 6.845]]}}, "structure_relaxed_by_dft": {"cubic_cell_side_angstrom": 10.561, "positions_angstrom": {"Al": [[8.163, 9.085, 5.335], [2.87, 0.203, 10.232], [9.135, 9.57, 0.503], [9.362, 10.187, 2.956], [2.997, 10.506, 5.44], [6.008, 5.588, 10.237], [8.954, 6.896, 2.917], [6.134, 6.779, 4.815], [5.495, 9.639, 4.313], [1.377, 9.06, 8.041], [1.182, 6.535, 2.84], [1.454, 0.292, 2.656], [6.837, 8.016, 1.485], [3.198, 4.716, 9.835]], "Hf": [[0.601, 8.76, 5.461], [10.365, 1.242, 5.958], [4.13, 7.581, 6.865], [8.043, 2.031, 0.67], [8.476, 3.109, 7.744], [6.336, 0.942, 7.031], [4.779, 0.488, 1.913], [5.776, 10.054, 9.693], [9.011, 10.123, 8.273], [5.237, 4.096, 2.373], [4.581, 2.297, 4.866], [9.372, 6.092, 5.734], [2.939, 2.015, 7.615], [7.491, 1.753, 4.279], [2.521, 4.834, 5.065], [0.788, 7.285, 0.077], [0.47, 2.609, 9.6], [8.85, 5.328, 0.285], [4.055, 7.358, 3.007], [5.583, 4.34, 7.121], [1.261, 5.569, 7.998], [5.22, 2.713, 9.907], [7.071, 7.496, 8.024], [3.751, 7.786, 10.346], [10.057, 3.599, 3.108], [2.308, 3.033, 2.04]], "N": [[7.538, 6.188, 9.494], [4.768, 8.144, 4.939], [4.352, 0.812, 6.376], [3.511, 3.59, 3.623], [2.048, 3.713, 8.795], [6.169, 1.188, 0.461], [6.41, 2.813, 5.684], [5.947, 6.371, 6.603], [5.882, 2.22, 3.036], [4.218, 1.098, 9.094], [4.859, 4.756, 9.046], [9.667, 10.061, 4.716], [4.262, 9.648, 0.471], [3.782, 3.809, 0.82], [9.093, 0.668, 10.107], [2.403, 6.382, 9.559], [3.779, 3.578, 6.381], [2.415, 7.371, 1.615], [6.914, 10.448, 5.013], [6.963, 9.769, 7.993], [6.526, 2.713, 8.319], [8.708, 7.981, 6.73], [0.195, 10.097, 7.146], [4.994, 8.102, 8.678], [5.305, 5.832, 3.479], [2.762, 0.997, 1.5], [10.275, 6.417, 1.59], [8.512, 1.17, 6.965]], "O": [[4.168, 0.246, 3.921], [2.599, 9.116, 6.597], [8.515, 1.108, 2.467], [9.985, 8.636, 9.821], [0.794, 7.501, 7.295], [9.312, 2.627, 4.721], [2.975, 6.006, 6.762], [2.116, 9.089, 9.639], [2.496, 6.679, 4.176], [8.545, 8.806, 2.183], [10.501, 2.68, 7.579], [7.299, 9.028, 0.095], [0.621, 5.061, 6.007], [8.986, 3.397, 9.741], [1.202, 4.697, 3.256], [5.308, 6.901, 0.831], [1.822, 9.845, 4.165], [5.689, 9.021, 2.6], [10.392, 5.757, 9.482], [9.055, 5.266, 3.93], [0.603, 3.288, 0.95], [7.684, 6.467, 1.72], [10.483, 7.342, 4.114], [6.483, 4.081, 0.609], [8.689, 3.724, 1.728], [1.635, 1.053, 9.21], [7.755, 7.491, 4.367], [1.888, 1.345, 5.966], [0.851, 1.881, 3.276], [0.123, 10.052, 1.788], [8.318, 4.852, 6.81]]}}, "run_times": ["melt and quench on the learned potential PET-MAD-S 1.6 (with VASP's single points, to correct its pressure), 5 runs (99 to 101 atoms): 5,675 to 7,960 s each on 4 vCPUs (AMD EPYC).", "r²SCAN+rVV10 relaxation in VASP, 6 runs (99 to 101 atoms): 381 to 1,025 s each on 16 vCPUs (AMD EPYC, Intel Xeon).", "r²SCAN response to a field in VASP, 4 runs (99 to 101 atoms): 874 to 1,626 s each on 16 vCPUs (AMD EPYC, Intel Xeon).", "r²SCAN+rVV10 force constants in VASP, 4 runs (99 to 101 atoms): 406 to 815 s each on 16 vCPUs (AMD EPYC, Intel Xeon).", "r²SCAN+rVV10 elastic constants in VASP, 6 runs (99 to 101 atoms): 728 to 1,077 s each on 16 vCPUs (AMD EPYC, Intel Xeon).", "HSE06 levels in VASP, 4 runs (99 to 101 atoms): 244 to 270 s each on 16 vCPUs (AMD EPYC, Intel Xeon).", "r²SCAN optical spectrum in VASP, 4 runs (99 to 101 atoms): 727 to 981 s each on 16 vCPUs (AMD EPYC).", "melt and quench on the learned potential PET-MAD-S 1.6 (99 atoms): 4,198 s on 4 vCPUs (Intel Xeon)."]}